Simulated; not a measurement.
{"formula": "Sc5Ni4Ir", "space_group": "P4/mmm", "property": "relaxed structure and formation energy", "method": {"name": "r²SCAN", "program": "dft", "known_error": "On alloys and other crystals with few anions or none in our tests, it missed measured formation enthalpies by 0.05 eV per atom and volumes by 1.5% on average. Its competing phases and elements may have used any of our builds. Put on one zero, their energies agreed within 0.13 meV per atom in nine of ten, but about one magnetic run in fifty ended in another state."}, "notes": ["A learned potential took the relaxation's first steps, and DFT finished it. No distortion of lower symmetry was looked for, except any that an order of spins or orbitals brings, so the crystal may be unstable against one.", "The values with spin–orbit coupling rest on a further run, with no atom moved. All the others leave it out.", "The hull is built from a list of measured and predicted phases of these elements, in the same method. Most of those were relaxed by a learned potential and then loosely by DFT, which in a few left the potential's cell as it was.", "In our tests the cohesive energies of 22 transition metals missed by 0.4 eV per atom on average, and a compound carries its elements' errors in proportion.", "The states at the Fermi level are averaged over about 0.1 eV.", "A label such as Sc1 counts that element's sites, in the structure's order.", "The formation energy is relative to hcp Sc (ferromagnetic in r²SCAN, unlike the real metal; the moments lower that metal by about 40 meV per Sc atom), ferromagnetic fcc Ni and fcc Ir.", "Our list of phases has no other structure of this formula, so none was compared."], "structure": {"cell": {"a": 3.152, "c": 15.897}, "sites": [["Sc", "1a", 0, 0, 0], ["Sc", "2g", 0, 0, 0.198], ["Sc", "2g", 0, 0, 0.3964], ["Ni", "2h", 0.5, 0.5, 0.099], ["Ni", "2h", 0.5, 0.5, 0.2967], ["Ir", "1d", 0.5, 0.5, 0.5]], "relaxed_in": "r²SCAN", "before_relaxation": {"source": "a calculated one from the Alexandria database", "space_group": "P4/mmm", "cell": {"a": 3.137, "c": 16.386}, "sites": [["Sc", "1a", 0, 0, 0], ["Sc", "2g", 0, 0, 0.1977], ["Sc", "2g", 0, 0, 0.3968], ["Ni", "2h", 0.5, 0.5, 0.0987], ["Ni", "2h", 0.5, 0.5, 0.2963], ["Ir", "1d", 0.5, 0.5, 0.5]]}}, "values": {"formation_energy_eV_per_atom": -0.599, "energy_above_hull_meV_per_atom": 11, "cohesive_energy_eV_per_atom": 5.19, "band_gap_eV": 0.0, "states_at_fermi_level_per_eV_per_atom": 0.57, "unenhanced_sommerfeld_coefficient_mJ_per_K2_per_mol_of_atoms": 1.33, "density_g_per_cm3": 6.85, "volume_Å3_per_atom": 15.79, "magnetic_order": "none", "formation_energy_with_spin_orbit_eV_per_atom": -0.595, "band_gap_with_spin_orbit_eV": 0.0, "states_at_fermi_level_with_spin_orbit_per_eV_per_atom": 0.56, "dimensions_of_bonding": 3, "is_polar": false, "nearest_neighbours_Å": {"Sc–Ni": 2.73, "Sc–Ir": 2.77}, "neighbours": {"Sc1": "8 Ni at 2.73 Å and 6 Sc at 3.15 Å", "Sc2": "8 Ni at 2.73 Å and 6 Sc at 3.15 Å", "Sc3": "4 Ni at 2.74 Å, 4 Ir at 2.77 Å and 6 Sc (5 at 3.15 and 1 at 3.29 Å)", "Ni1": "8 Sc at 2.73 Å and 6 Ni (1 at 3.14 and 5 at 3.15 Å)", "Ni2": "8 Sc (4 at 2.73 and 4 at 2.74 Å), 5 Ni (1 at 3.14 and 4 at 3.15 Å) and 1 Ir at 3.23 Å", "Ir": "8 Sc at 2.77 Å, 4 Ir at 3.15 Å and 2 Ni at 3.23 Å"}, "lowest_mixture_of_other_formulas": [{"formula": "ScNi", "space_group": "Pm-3m", "share_of_atoms": 0.6, "formation_energy_eV_per_atom": -0.466, "structure_is_from": "the Materials Project"}, {"formula": "Sc2NiIr", "space_group": "Fm-3m", "share_of_atoms": 0.4, "formation_energy_eV_per_atom": -0.826, "structure_is_from": "the Materials Project"}], "energy_above_that_mixture_meV_per_atom": 11}, "notes_on_the_results": {"notes": ["The relaxed crystal is itself among the listed phases, one from Alexandria.", "No lower state came from starting with parallel or opposed spins."]}, "run_times": {"relaxation_and_ground_state": ["The learned potential PET-OMat, first guess at the structure, which DFT may not use (10 atoms): 10 s on 4 vCPUs (AMD EPYC).", "r²SCAN single point, 9 runs (10 atoms): from 12 s (256 k-points, light settings) to 45 s (256 k-points, spin-polarised, light settings) on 4 vCPUs (AMD EPYC), summing to 3.9 min.", "r²SCAN single point, 2 runs (20 atoms, 128 k-points, spin-polarised, light settings): 13 to 15 s each on 16 vCPUs (AMD EPYC).", "r²SCAN relaxation, 2 runs (10 atoms): 11 s (288 k-points, 5 steps) and 12 s (576 k-points, 4 steps) on 16 vCPUs (AMD EPYC).", "r²SCAN single point with band energies (10 atoms, 324 k-points, bands at 162 k-points): 11 s on 16 vCPUs (AMD EPYC).", "r²SCAN single point with density of states (10 atoms, 162 k-points, 1,296-point k-mesh for the density of states): 17 s on 4 vCPUs (AMD EPYC).", "r²SCAN+SOC single point with density of states (10 atoms, 162 k-points, 1,296-point k-mesh for the density of states): 31 s on 16 vCPUs (AMD EPYC).", "Together these used 42 vCPU-minutes."]}}